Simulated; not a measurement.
{"material": "amorphous Sn₄₆Hf₃₀Zn₁₄In₁₀ oxide", "family": "amorphous oxide semiconductors", "design": {"base": "Sn", "second": "Hf", "second_percent": 30, "third": "In", "third_percent": 10, "fourth": "Zn", "fourth_percent": 14}, "nominal_atomic_percent": {"Hf": 10.68, "In": 3.56, "O": 64.41, "Sn": 16.37, "Zn": 4.98}, "method": "One cell of this glass, which learned potentials quenched from the melt and DFT then relaxed. One cell's values scatter about the glass's. Springs kept the hot anions from pairing. So fast a quench leaves more disorder than a real glass has, and the composition may really crystallise or unmix. VASP then calculated the cells in r²SCAN+rVV10 at one k-point, without spin. A cell counts as relaxed if no force is over 0.15 eV/Å. A learned potential proposes how the ions follow a strain or a field, and directions in which it slides are pinned. That can leave one cell's modulus a fifth too high. The moduli are Voigt's averages, an upper bound. Neighbours are counted within 1.32 times the cation's usual distance to its three nearest anions, and their means are over the cations. The mean bond length averages each kind of bond's median. The formation energy is from the elements' crystals and molecules, whose runs had their own cutoff and k-meshes, with no correction. The electrons' responses are plain r²SCAN's. ε∞ is from our DFT code, by perturbation theory on a 3×3×3 mesh, with the cells as VASP had relaxed them. The ions' part of κ is VASP's, with Born charges from a finite field at one k-point. The spectrum is VASP's, of independent electrons on a 3×3×3 mesh, with the empty bands raised by HSE06's shift. Tauc's line is fitted where α is 30,000 to 200,000 per cm, and no gap is given where it ends well below the cells' lowest transitions. The index is at 633 nm, from our DFT code's ε∞, with that spectrum's dispersion.", "check_against_measurements": {"summary": "Against measurements on dense films and bulk glasses of oxides and oxynitrides, this method's mean error, and its root-mean-square error in a change, were: density 1% low and 5% (45 cases); Young's modulus 18% low and 21% (29 cases); index 1% high and 3% (34 cases); dielectric constant κ 3% low and 37% (76 cases); Tauc gap 13% low and 23% (31 cases, and 1 with no value). Over amorphous materials of all sorts, they were 1% high and 2% for 50 bond lengths, and 1% high and 13% for 53 coordination numbers. No formation energy or thermal conductivity was compared. Those cases had ε∞ from VASP's finite field at one k-point, so the index and κ with our DFT code's ε∞ haven't been compared with measurements.", "properties": {"density": {"bar": "met", "least_change_taken_as_resolved": "12%"}, "Young's modulus": {"bar": "missed, with an error in a change of 21% (23% among films), against a bar of 11% and 64% for predicting no change", "least_change_taken_as_resolved": "26%"}, "refractive index": {"bar": "missed, with an error in a change of 4.1% among films, against a bar of 3.5% and 19% for predicting no change", "least_change_taken_as_resolved": "7%"}, "dielectric constant κ": {"bar": "missed, with an error in a change of 37% (45% among films), against a bar of 15% and 90% for predicting no change", "least_change_taken_as_resolved": "57%"}, "mean bond length": {"bar": "missed, with an error in a change of 2.7% among films, against a bar of 2% and 22% for predicting no change", "least_change_taken_as_resolved": "4%"}, "mean coordination number": {"bar": "missed, with an error in a change of 13% (15% among films), against a bar of 10% and 69% for predicting no change", "least_change_taken_as_resolved": "17%"}}}, "atoms_in_the_cell": {"Hf": 11, "In": 4, "O": 65, "Sn": 16, "Zn": 5}, "density_g_per_cm3": 7.297, "youngs_modulus_gpa": 118.703, "mean_coordination": 5.778, "mean_bond_length_angstrom": 2.075, "formation_energy_ev_per_atom": -2.349, "static_dielectric_constant": 15.842, "refractive_index": 2.09, "bulk_modulus_gpa": 104.946, "shear_modulus_gpa": 45.255, "electronic_dielectric_constant": 4.204, "hse06_gap_between_levels_at_gamma_ev": 3.126, "failures": [], "structure_from_the_learned_potential": {"cubic_cell_side_angstrom": 10.912, "positions_angstrom": {"Hf": [[0.991, 0.359, 10.155], [6.424, 3.81, 3.804], [10.457, 4.293, 2.863], [6.452, 10.343, 6.612], [7.767, 6.495, 3.122], [9.418, 2.628, 10.689], [4.796, 1.271, 2.104], [7.146, 5.178, 9.047], [3.866, 8.502, 7.442], [5.162, 7.674, 4.523], [8.347, 7.586, 6.872]], "In": [[9.398, 1.369, 5.075], [1.527, 3.861, 10.891], [6.044, 2.557, 6.888], [1.072, 2.706, 7.257]], "O": [[6.187, 5.902, 4.47], [1.954, 10.531, 3.72], [7.459, 0.893, 7.837], [9.291, 8.446, 3.031], [3.398, 6.121, 0.972], [2.643, 4.324, 6.813], [5.231, 9.763, 8.069], [7.822, 0.015, 5.068], [1.388, 7.579, 5.653], [10.12, 9.092, 5.851], [9.476, 6.091, 2.008], [0.072, 5.723, 4.387], [0.499, 7.261, 10.604], [6.867, 8.48, 5.804], [2.718, 5.166, 4.262], [3.153, 10.856, 9.822], [0.31, 9.975, 8.814], [6.564, 5.096, 2.105], [5.921, 5.623, 10.456], [10.323, 3.257, 4.767], [9.287, 3.183, 1.713], [10.003, 0.782, 3.12], [0.997, 4.964, 1.656], [7.732, 3.229, 9.612], [8.396, 4.609, 3.795], [10.164, 1.2, 9.517], [5.823, 4.431, 7.768], [3.568, 7.781, 3.296], [6.921, 7.264, 8.39], [7.658, 3.036, 5.593], [5.46, 1.637, 0.251], [10.479, 1.284, 6.807], [4.313, 7.825, 9.452], [6.465, 9.918, 10.375], [10.315, 7.299, 7.71], [2.411, 9.937, 6.812], [4.534, 3.532, 2.578], [4.921, 3.586, 5.226], [4.298, 6.929, 6.294], [2.967, 1.554, 1.173], [8.372, 9.379, 8.032], [0.001, 4.66, 7.038], [4.565, 9.446, 5.443], [5.149, 0.858, 6.087], [0.933, 7.865, 2.607], [0.465, 2.021, 0.606], [1.851, 2.134, 9.195], [8.979, 8.971, 0.33], [2.116, 7.784, 8.275], [10.462, 4.137, 9.899], [8.778, 6.43, 9.919], [1.725, 5.38, 9.373], [2.338, 1.913, 5.777], [6.646, 1.947, 2.919], [3.637, 3.79, 10.616], [1.032, 10.377, 1.154], [5.177, 1.816, 8.684], [3.87, 1.33, 3.836], [1.384, 2.859, 3.212], [4.446, 10.179, 1.692], [2.818, 8.637, 0.416], [8.151, 1.076, 0.322], [8.342, 5.502, 7.264], [6.612, 8.187, 3.136], [8.823, 6.802, 5.012]], "Sn": [[6.833, 1.213, 9.752], [3.298, 0.169, 5.393], [4.89, 4.809, 0.967], [10.644, 7.781, 4.387], [3.113, 3.185, 4.29], [2.572, 6.998, 10.184], [3.737, 1.892, 10.036], [10.252, 7.775, 1.226], [1.501, 5.596, 5.867], [4.502, 9.533, 10.553], [0.705, 8.837, 7.257], [7.819, 8.433, 9.768], [9.141, 4.552, 5.739], [2.588, 9.233, 2.298], [10.624, 5.953, 9.147], [1.014, 1.091, 2.387]], "Zn": [[8.372, 1.44, 2.227], [2.31, 6.154, 2.612], [4.473, 5.061, 6.622], [7.874, 9.481, 3.899], [9.471, 0.157, 8.044]]}}, "structure_relaxed_by_dft": {"cubic_cell_side_angstrom": 10.899, "positions_angstrom": {"Hf": [[1.005, 0.353, 10.141], [6.419, 3.807, 3.805], [10.454, 4.281, 2.867], [6.442, 10.33, 6.606], [7.765, 6.491, 3.104], [9.417, 2.621, 10.682], [4.803, 1.271, 2.098], [7.141, 5.165, 9.04], [3.859, 8.489, 7.431], [5.167, 7.659, 4.526], [8.336, 7.577, 6.868]], "In": [[9.378, 1.373, 5.077], [1.532, 3.85, 10.885], [6.026, 2.556, 6.883], [1.052, 2.7, 7.256]], "O": [[6.189, 5.889, 4.462], [1.946, 10.515, 3.719], [7.45, 0.895, 7.821], [9.271, 8.426, 3.024], [3.404, 6.122, 0.976], [2.62, 4.311, 6.817], [5.236, 9.739, 8.085], [7.799, 0.022, 5.064], [1.388, 7.581, 5.647], [10.098, 9.088, 5.839], [9.471, 6.08, 1.998], [0.081, 5.721, 4.372], [0.497, 7.249, 10.58], [6.86, 8.463, 5.785], [2.719, 5.163, 4.263], [3.152, 10.849, 9.804], [0.311, 9.951, 8.817], [6.572, 5.08, 2.1], [5.941, 5.662, 10.467], [10.316, 3.255, 4.786], [9.291, 3.159, 1.726], [9.994, 0.772, 3.134], [0.992, 4.967, 1.643], [7.715, 3.221, 9.608], [8.397, 4.6, 3.779], [10.166, 1.21, 9.496], [5.796, 4.42, 7.786], [3.571, 7.786, 3.297], [6.901, 7.252, 8.375], [7.639, 3.047, 5.585], [5.469, 1.687, 0.253], [10.48, 1.255, 6.794], [4.305, 7.796, 9.429], [6.457, 9.897, 10.394], [10.301, 7.301, 7.695], [2.404, 9.93, 6.802], [4.538, 3.533, 2.58], [4.911, 3.58, 5.223], [4.281, 6.912, 6.282], [2.967, 1.567, 1.159], [8.349, 9.369, 8.022], [10.885, 4.678, 7.036], [4.563, 9.43, 5.458], [5.129, 0.855, 6.091], [0.938, 7.86, 2.604], [0.463, 2.006, 0.605], [1.85, 2.136, 9.188], [8.961, 8.951, 0.33], [2.114, 7.777, 8.262], [10.444, 4.13, 9.884], [8.768, 6.414, 9.899], [1.726, 5.365, 9.355], [2.329, 1.916, 5.773], [6.64, 1.937, 2.918], [3.653, 3.807, 10.591], [1.024, 10.354, 1.151], [5.163, 1.792, 8.667], [3.856, 1.326, 3.821], [1.375, 2.863, 3.204], [4.439, 10.177, 1.676], [2.81, 8.627, 0.404], [8.153, 1.056, 0.311], [8.316, 5.498, 7.259], [6.599, 8.174, 3.116], [8.822, 6.775, 5.013]], "Sn": [[6.827, 1.219, 9.738], [3.287, 0.175, 5.386], [4.898, 4.81, 0.962], [10.634, 7.775, 4.378], [3.107, 3.181, 4.283], [2.565, 6.981, 10.172], [3.736, 1.905, 10.026], [10.251, 7.766, 1.219], [1.499, 5.599, 5.863], [4.492, 9.516, 10.514], [0.701, 8.839, 7.246], [7.793, 8.414, 9.761], [9.119, 4.57, 5.72], [2.587, 9.226, 2.287], [10.615, 5.941, 9.119], [1.007, 1.085, 2.389]], "Zn": [[8.36, 1.411, 2.219], [2.313, 6.149, 2.609], [4.457, 5.047, 6.624], [7.86, 9.482, 3.877], [9.456, 0.155, 8.039]]}}, "run_times": ["r²SCAN response to a field in our DFT code, 4 runs (99 to 101 atoms): 35 to 42 s each on one H100."]}